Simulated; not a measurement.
{"formula": "Zr2TiNi3PdAs4", "space_group": "Pm", "property": "orbital make-up of the electronic states", "method": {"name": "r²SCAN, with Löwdin's projections of the states", "program": "our DFT code", "known_error": "In our tests on 61 crystals, our DFT code and VASP agreed within 0.05 eV on a centre and 1 point on a share nine times in ten, but another choice of orbitals often changes a share by 10 to 60% of itself, and typically moves a centre by 0.1 eV, or by 0.3 for an early metal's d and 0.7 for a metal's p."}, "notes": ["Our DFT code projects the states on free atoms' orbitals, made orthogonal by Löwdin's method, and our own script averages over energy, so counts and shares are approximate.", "A shell's centre is the mean energy of the middle 80% of its filled states, over all its element's atoms, and its marks are the means around their 10% and 90% points. Its count includes its share of the bonds, so a formally empty shell has one too.", "Energies are from the Fermi level, and states are counted down to −12 eV, or −17 for Zr 4d, Ti 3d, As 4s and As 4p. A shell may have gaps between its marks, so its centre is a mean and needn't be a level. Weight in a distant band can pull a mark far out, and the centre too.", "Densities of states are of both spins, and are converged to about 5%, except beside narrow peaks and in dips. Those at the Fermi level are averaged over about 0.1 eV, so beside a steep edge they take in its tail.", "The rest of the states lies in shells that aren't named, such as most elements' outer s, or in no orbital, as between the atoms. Most metals' empty p shells aren't projected on, so their neighbours' counts and shares take in part of that weight."], "structure": {"cell": {"a": 6.372, "b": 3.81, "c": 7.254, "beta": 90.94}, "sites": [["Zr", "1a", 0, 0, 0], ["Zr", "1b", 0.0672, 0.5, 0.617], ["Ti", "1a", 0.5073, 0, 0.1342], ["Ni", "1a", 0.3877, 0, 0.7493], ["Ni", "1a", 0.9125, 0, 0.3647], ["Ni", "1b", 0.1648, 0.5, 0.252], ["Pd", "1b", 0.6792, 0.5, 0.8697], ["As", "1a", 0.3019, 0, 0.4257], ["As", "1a", 0.7627, 0, 0.6621], ["As", "1b", 0.296, 0.5, 0.9427], ["As", "1b", 0.7757, 0.5, 0.2176]], "relaxed_in": "r²SCAN", "starting_structure": "a calculated one from the Open Quantum Materials Database"}, "values": {"filled_shells": {"Zr 4d": {"electrons_per_atom": 3.1, "centre_eV": -3.04, "lower_mark_eV": -7.8, "upper_mark_eV": -0.7}, "Ti 3d": {"electrons_per_atom": 2.9, "centre_eV": -2.25, "lower_mark_eV": -6.2, "upper_mark_eV": -0.5}, "Ni 3d": {"electrons_per_atom": 8.9, "centre_eV": -2.26, "lower_mark_eV": -4.1, "upper_mark_eV": -1.0}, "Pd 4d": {"electrons_per_atom": 9.1, "centre_eV": -4.08, "lower_mark_eV": -5.8, "upper_mark_eV": -2.0}, "As 4s": {"electrons_per_atom": 1.6, "centre_eV": -12.19, "lower_mark_eV": -13.0, "upper_mark_eV": -8.1}, "As 4p": {"electrons_per_atom": 3.8, "centre_eV": -4.33, "lower_mark_eV": -6.4, "upper_mark_eV": -1.4}}, "states_at_the_fermi_level_per_eV_per_atom": 0.16, "mean_states_per_eV_per_atom_in_ranges_from_the_fermi_level": {"−1.5 to 0 eV": 0.65, "−0.3 to 0 eV": 0.18, "0 to 0.3 eV": 0.54, "0 to 1.5 eV": 0.61}, "shares_at_the_fermi_level_percent": {"Ni 3d": 28, "Zr 4d": 24, "Ti 3d": 23, "As 4p": 15, "Pd 4d": 4, "As 4s": 1, "the rest": 4}, "states_at_the_fermi_level_per_eV_per_atom_of_its_element": {"Zr 4d": 0.22, "Ti 3d": 0.42, "Ni 3d": 0.17, "Pd 4d": 0.067, "As 4s": 0.005, "As 4p": 0.068}}, "ground_state": {"method": "r²SCAN", "program": "our DFT code", "energy_above_hull_meV_per_atom": 36, "magnetic_order": "none"}, "notes_on_the_results": {"notes": ["Within 1.5 eV of the Fermi level the density of states, per eV and atom and averaged over about 0.1 eV, is highest (1.08) at −0.70 eV. Within 1.5 eV of the Fermi level it is lowest (0.15) at −0.05 eV."]}, "run_times": {"this_property": ["Our DFT code, r²SCAN single point with density of states (11 atoms, 270 k-points, 1,683-point k-mesh for the density of states): 82 s on 16 vCPUs (AMD EPYC)."]}}